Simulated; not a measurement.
{"formula": "YbP", "space_group": "Fm-3m", "property": "relaxed structure and ground state", "method": {"name": "vdW-DF3-opt2", "program": "VASP 6.6.1", "in_general": "The crystal is relaxed with density functional theory in VASP, a plane-wave PAW code, using vdW-DF3-opt2, a nonlocal van der Waals functional, with spin. DFT starts from a learned potential's guess (PET-MAD or PET-OMat) where that lies near the starting structure, and from the starting structure too where the guess goes far. A few collinear magnetic orders are tried wherever a moment survives, and the relaxation keeps the starting symmetry unless such an order lowers it. All this is at 0 K, for perfectly ordered crystals, without zero-point energy, spin–orbit coupling or a Hubbard U. VASP gives the energies, forces and stresses, and our own optimiser moves the atoms and the cell, with the stress corrected for the finite cutoff."}, "notes": ["Yb's 4f electrons are in the valence. Functionals often place such levels poorly, and we haven't tested vdW-DF3-opt2 on them."], "structure": {"cell": {"a": 5.567}, "sites": [["Yb", "4a", 0, 0, 0], ["P", "4b", 0.5, 0.5, 0.5]], "relaxed_in": "vdW-DF3-opt2", "starting_structure": "a calculated one from the Materials Project", "before_relaxation": {"space_group": "Fm-3m", "cell": {"a": 5.8}, "sites": [["Yb", "4a", 0, 0, 0], ["P", "4b", 0.5, 0.5, 0.5]]}}, "values": {"volume_Å3_per_atom": 21.57, "density_g_per_cm3": 7.85, "formation_energy_eV_per_atom": -1.26, "band_gap_eV": 0.0, "magnetic_order": "none"}, "notes_on_the_results": {"notes": ["Relaxed YbP: space group Fm-3m, 2 atoms in the primitive cell, 21.57 Å³ per atom, 7.85 g/cm³", "Neighbours: Yb has 6 P at 2.78 Å [YbP₆ octahedron]. P has 6 Yb at 2.78 Å. The shortest Yb–Yb distance is 3.94 Å.", "Formation energy: −1.260 eV per atom, from fcc Yb (space group Fm-3m) and black P (space group Cmce; measured enthalpies usually start from red P or else from white P, which lies higher).", "Magnetism: no moments. No lower state came from starting with parallel spins. The first, coarse run had moments, which died in the relaxation.", "Band gap (vdW-DF3-opt2): none, so it is a metal. The density of states at the Fermi level, averaged over about 0.1 eV, is 1.54 per eV per atom."]}, "run_times": {"this_calculation": ["VASP, vdW-DF3-opt2 single point, 3 runs (2 atoms, light settings): from 18 s (1,024 k-points) to 40 s (1,024 k-points, spin-polarised) on 16 vCPUs, summing to 80 s.", "The learned potential PET-OMat, finite-difference Hessian to precondition DFT's relaxation, 3 runs (2 atoms): 9 to 11 s each on 4 vCPUs (AMD EPYC), summing to 29 s.", "VASP, vdW-DF3-opt2 relaxation, 3 runs (2 atoms): from 97 s (14×14×14 k-mesh, 3 steps) to 2.6 min (1,024 k-points, spin-polarised, 5 steps) on 16 vCPUs, summing to 6.5 min.", "VASP, vdW-DF3-opt2 single point with band energies (2 atoms, 1,024 k-points, bands at 108 k-points): 31 s on 16 vCPUs (Intel Xeon).", "Together these used 2.3 vCPU-hours."]}}